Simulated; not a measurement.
{"formula": "C6H10Cl2CuN14", "space_group": "P2_1/c", "property": "magnetic ground state among collinear orders", "method": {"name": "r²SCAN+rVV10", "program": "dft", "known_error": "On insulators without a U in our tests, it told rightly whether a magnet has a net moment or is an antiferromagnet in 124 of 135, missed measured ordered moments by 0.4 μB on average, and gave an order to 9 of 22 that really have none. Its competing phases and elements may have used any of our builds. Put on one zero, their energies agreed within 0.13 meV per atom in nine of ten, but about one magnetic run in fifty ended in another state."}, "notes": ["The moments are spins alone, and a site's is that within a sphere whose radius is about 0.4 of its atom's shortest bond.", "A label such as N1 counts that element's sites, in the structure's order.", "Without a U, the gap in r²SCAN+rVV10 of a compound with moments on an open d shell can be several times too narrow."], "caution": "Some of these results are doubtful; see the notes after them.", "values": {"magnetic_order": "ferromagnetic", "kind_of_order_is_decided_in_this_method": false, "net_moment_μB_per_formula_unit": 1.0, "magnetisation_T": 0.033, "site_moments_μB": {"Cu": 0.62, "N1": 0.05, "Cl": 0.1}, "list_of_orders": [{"order": "spins opposed in none of the Cu–Cu pairs at 4.79 Å, none at 6.66 Å and all at 15.37 Å", "energy_meV_per_magnetic_atom": 0.0}, {"order": "parallel spins", "energy_meV_per_magnetic_atom": 0}, {"order": "spins opposed in half of the Cu–Cu pairs at 4.79 Å, all at 6.66 Å and none at 15.37 Å", "energy_meV_per_magnetic_atom": 4.3}, {"order": "spins opposed in half of the Cu–Cu pairs at 4.79 Å, none at 6.66 Å and none at 15.37 Å", "energy_meV_per_magnetic_atom": 4.7}, {"order": "spins opposed in all of the Cu–Cu pairs at 4.79 Å, none at 6.66 Å and none at 15.37 Å", "energy_meV_per_magnetic_atom": 12.2}]}, "structure": {"cell": {"a": 15.369, "b": 6.661, "c": 6.896, "beta": 90.61}, "sites": [["Cu", "2a", 0, 0, 0], ["C", "4e", 0.1232, 0.1565, 0.501], ["C", "4e", 0.2505, 0.5725, 0.9453], ["C", "4e", 0.3378, 0.5642, 0.0502], ["N", "4e", 0.1118, 0.1474, 0.9888], ["N", "4e", 0.1892, 0.0656, 0.9403], ["N", "4e", 0.206, 0.1195, 0.4596], ["N", "4e", 0.2463, 0.2053, 0.9217], ["N", "4e", 0.3748, 0.7319, 0.5328], ["N", "4e", 0.4449, 0.7038, 0.6131], ["N", "4e", 0.4904, 0.1574, 0.8196], ["H", "4e", 0.076, 0.0439, 0.5393], ["H", "4e", 0.2076, 0.6851, 1.0075], ["H", "4e", 0.2587, 0.607, 0.7918], ["H", "4e", 0.33, 0.5242, 0.2026], ["H", "4e", 0.3808, 0.0459, 0.4828], ["Cl", "4e", 0.0585, 0.7185, 0.7244]], "relaxed_in": "r²SCAN+rVV10", "starting_structure": "a measured one from the Crystallography Open Database"}, "ground_state": {"method": "r²SCAN+rVV10", "program": "dft", "energy_above_hull_meV_per_atom": 397}, "notes_on_the_results": {"notes": ["By their coarse meshes of k-points, the list's energies can be several meV off.", "Its volume ends 6% smaller than in the measured structure from which it began. The calculation leaves out thermal and zero-point expansion.", "The magnetic order is undecided, since the lowest states are too close to rank with confidence. One of them has opposed spins and no net moment, and the values are for another.", "This is the lowest state found from 11 collinear starts. The list's distances and energies, per Cu, are from rougher runs with fewer k-points, on the structure relaxed from parallel spins. With the full k-points, and relaxed only where that promised a gain, the best other state lies within 0.1 meV per Cu of it. The list leaves out further states, from +5.5 up."]}}